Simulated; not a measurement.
{"formula": "HgMn3O7", "space_group": "R-3", "property": "magnetic ground state among collinear orders", "method": {"name": "r²SCAN+U (U = 1.7 eV on Mn)", "program": "dft", "known_error": "On oxides and halides with a U in our tests, it told rightly whether a magnet has a net moment or is an antiferromagnet in 158 of 184, missed measured ordered moments by 0.3 μB on average, and gave an order to 10 of 11 that really have none. Its competing phases and elements may have used any of our builds. Put on one zero, their energies agreed within 0.13 meV per atom in nine of ten, but about one magnetic run in fifty ended in another state."}, "notes": ["The moments are spins alone, and a site's is that within a sphere whose radius is about 0.4 of its atom's shortest bond.", "A label such as O1 counts that element's sites, in the structure's order.", "The values with spin–orbit coupling rest on a further run, with no atom moved and the spins started along c. All the others leave it out.", "In our tests on oxides, the gap in r²SCAN with a U missed measured ones by 0.5 eV on average, and was about as often too wide as too narrow."], "caution": "Some of these results are doubtful; see the notes after them.", "values": {"magnetic_order": "ferromagnetic", "kind_of_order_is_decided_in_this_method": false, "net_moment_μB_per_formula_unit": 9.0, "magnetisation_T": 0.78, "site_moments_μB": {"Mn": 2.6, "O1": -0.05, "O2": -0.03}, "with_spin_orbit": {"sizes_of_spin_moments_μB": {"Mn": 2.6}, "net_spin_moment_μB_per_formula_unit": 9.0}, "without_it_on_the_same_k_points": {"sizes_of_spin_moments_μB": {"Mn": 2.6}, "net_spin_moment_μB_per_formula_unit": 9.0}, "list_of_orders": [{"order": "spins opposed in none of the Mn–Mn pairs at 2.82 Å, none at 2.87 Å and all at 5.58 Å", "energy_meV_per_magnetic_atom": -0.6}, {"order": "parallel spins", "energy_meV_per_magnetic_atom": 0}, {"order": "spins opposed in 1/3 of the Mn–Mn pairs at 2.82 Å, 1/3 at 2.87 Å and 1/6 at 5.58 Å", "energy_meV_per_magnetic_atom": 6.7}, {"order": "spins opposed in 1/3 of the Mn–Mn pairs at 2.82 Å, 1/3 at 2.87 Å and 1/3 at 5.58 Å", "energy_meV_per_magnetic_atom": 7.9}, {"order": "spins opposed in all of the Mn–Mn pairs at 2.82 Å, 1/3 at 2.87 Å and 2/3 at 5.58 Å", "energy_meV_per_magnetic_atom": 18.6}]}, "structure": {"cell": {"a": 7.576, "c": 16.209}, "sites": [["Hg", "6c", 0, 0, 0.1447], ["Mn", "18f", 0.0493, 0.2458, 0.664], ["O", "6c", 0, 0, 0.2761], ["O", "18f", 0.0441, 0.2403, 0.3934], ["O", "18f", 0.058, 0.266, 0.936]], "relaxed_in": "r²SCAN+U (U = 1.7 eV on Mn)", "starting_structure": "a guess, made by putting other elements into another crystal's structure, and relaxing or resizing it with learned potentials"}, "ground_state": {"method": "r²SCAN+U", "program": "dft", "energy_above_hull_meV_per_atom": 24}, "notes_on_the_results": {"notes": ["By their coarse meshes of k-points, the list's energies can be several meV off.", "The magnetic order is undecided, since the lowest states are too close to rank with confidence. One of them has opposed spins and no net moment, and the values are for another.", "No state is clearly lower than this one, of those found from 15 collinear starts. The list's distances and energies, per Mn, are from rougher runs with fewer k-points, on the structure relaxed from parallel spins. With the full k-points, and relaxed only where that promised a gain, the best other state lies 0.6 meV per Mn lower. That is so slight that parallel spins are shown by convention. The gap depends on the order: in r²SCAN+U and on the same k-points, another state, with opposed spins and no net moment, has a gap that is 0.19 eV wider. The list leaves out further states, from +8.4 up."]}}